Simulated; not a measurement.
{"property": "core-level binding energies and their shifts (XPS)", "surface": "hydroxylated anatase TiO₂(001), with 4.7 terminal OH per nm²", "species": "AlMe3 (trimethylaluminium), adsorbed whole. Its Al is bonded to 1 O of the surface.", "structure_from": "r²SCAN+rVV10 in our DFT code relaxed it, after a search with a learned potential. It's the lowest structure found in which the adsorbate stays whole, but the search also met a lower product of a reaction. In that functional it lies at -1.37 eV from the clean slab and the free adsorbate.", "series": ["Core levels after adsorption of the methylaluminium chlorides on hydroxylated anatase TiO₂(001), with 4.7 terminal OH per nm², changing the number of Cl", "Core levels after adsorption of compounds of Al on hydroxylated anatase TiO₂(001), with 4.7 terminal OH per nm², changing the ligands", "Core levels after adsorption of the compounds MMe3 on hydroxylated anatase TiO₂(001), with 4.7 terminal OH per nm², changing the central atom M", "Core levels after adsorption of AlMe3 on hydroxylated crystalline oxides, changing the oxide", "Core levels after adsorption of AlMe3 on anatase TiO₂(001), changing how the surface is ended"], "slab": "The slab was cut from the bulk crystal, with 4 trilayers, of which the lowest 2 are held. Split water has opened every third row of its Ti–O–Ti bridges, at places that were sought with the learned potential PET-MAD and ranked in r²SCAN+rVV10. Its back has the same ending, which is held too. Here its cell has 21 H, 78 O, 36 Ti, Al and 3 C in all, on 1.28 nm², which makes 0.78 of the added species per nm². The spacing of the opened rows is this cell's, and the slab leaves out the real clean face's reconstruction. One OH in six gives no hydrogen bond.", "definition": "A binding energy is the energy that takes one electron out of that atom's core shell, with the other electrons relaxed and the nuclei held, as in the main line of an X-ray photoelectron spectrum (XPS). It counts from the clean face's vacuum level, with the substrate's own lines held where they are on the clean face, as spectra are aligned in practice. A measured spectrum counts from the sample's Fermi level, and so lies several eV lower, so it's the distances between the lines here, the substrate's included, that compare with one. A shift is this line less the other, so that a positive one is a higher binding energy. Its initial-state part is the change in the depth of the shell's Kohn–Sham level without a hole, and its final-state part is the rest, which is negative where the hole is better screened. Satellites, multiplets and vibrations are left out.", "method": "Plane-wave PAW DFT in VASP 6.6.1, in r²SCAN, HSE06 and PBEsol, all on that one structure, with a cutoff of 450 eV, real-space projectors, Gaussian smearing of 0.05 eV, a shifted 2×2 mesh, and the Coulomb kernel cut off across the vacuum. The PAW files are H, O, Ti_sv, Al_GW and C. Each energy is the difference of two self-consistent total energies, with and without the hole (ΔSCF). The hole is spherical and has no spin, and the rest of the core is frozen. The runs have no spin. The electron leaves the slab. Our own classical correction turns the thin slab, with a hole in every cell, into a thick solid with one hole. It treats the hole as a charge in a layered dielectric (after Komsa and Pasquarello, Phys. Rev. Lett. 110, 095505, 2013), whose permittivity is the slab's own answer to a field in r²SCAN. With a hole the bands' fillings are held, with few or no empty bands, so VASP's warnings of too few bands and of their order are expected. The energy is minimised until a step gains under 3 meV, or for at most 16 steps (twice, if those still gain over 30), in PBEsol from the ground state's orbitals, and then in each other functional from the last one's. That aims at the state which grows out of the ground state, though where the hole pulls an empty level down, electrons can drift into it. HSE06 took one point of that mesh, plus r²SCAN's change from there to the whole mesh. Charges are Bader's, from critic2, and count the hole's own. They're only a rough guide to a shift, since a hole makes its atom's basin swell, and the border between two atoms of one element moves easily. So a species' gain of Bader electrons overstates what the hole draws from the slab, most of all where its atom is bonded to the surface. A bond here is a distance within about 0.4 Å of the sum of two covalent radii.", "scale": "The calculation gives only differences, so each functional is made to match one measured line of each element, which no shift depends on: Al 2p3/2 at 72.7 eV from the Fermi level in aluminium (as given by Preobrajenski et al., 2021), with HSE06 made to match r²SCAN on AlCl3 gas instead; C 1s at 290.84 eV in CH4 gas (as given by Wang and Chong, 2025); O 1s at 539.9 eV in H2O gas (as given by Ozaki et al., 2016); Ti 2p3/2 at 453.8 eV from the Fermi level in titanium (as given by the X-Ray Data Booklet), with HSE06 made to match r²SCAN on TiCl4 gas instead. ", "known_errors": "Our lab check was on OH, water and small molecules on oxides, half of them on TiO₂. r²SCAN missed 14 measured shifts between two lines of one element in one sample by 0.30 eV on average, or 11% of their mean size (HSE06 by 0.31 eV and PBEsol by 0.29 eV), and by 1.1 at most, and had the right sign in 14 of the 14 of 0.2 eV or more. It missed 4 distances between lines of unlike elements by 0.34 eV on average, or 0.16% (HSE06 by 0.26 eV and PBEsol by 0.53 eV), and by 0.5 at most. That met our own marks. It had no case like this one, with such a species on this sort of substrate, so these values' errors may be larger. The scale of Al and Ti is set in a metallic crystal, and carries over to other materials less well. On such scales r²SCAN's binding energies of gases were off from measurements by -0.1 to +0.1 eV for Sn, -1.2 to -0.3 eV for Ti, -1.1 to -0.3 eV for Cr, +0.3 to +0.4 eV for Fe and +0.2 to +0.9 eV for Co (at most 0.3%), and no other element was tested. A distance between such a line and another element's has that error too, and shifts between like compounds should be surer. On the molecules by which we chose the PAW files, r²SCAN's shifts differed on average from those of all-electron PySCF, whose whole core relaxes, by 0.15 eV for Al (6%; 6 molecules; 0.09 eV in the final-state part alone), 0.05 eV for C (1%; 10 molecules; 0.03 eV in the final-state part alone), 0.03 eV for O (2%; 8 molecules; 0.05 eV in the final-state part alone) and 0.09 eV for Ti (3%; 3 molecules; 0.10 eV in the final-state part alone). In tests on a few insulators and semiconductors, a line moved by 0.03 eV on average and 0.16 at most with the holes twice as far apart, at the same coverage (21 holes, in PBEsol); by 0.03 eV on average and 0.10 at most with a thicker slab (9 holes, in PBEsol); by 0.01 eV on average and 0.08 at most with a finer k-mesh (15 holes, in PBEsol); by 0.03 eV on average and 0.13 at most with a cutoff of 600 eV and exact projectors (9 holes, in r²SCAN). Between our thin slabs of one compound, the distance of the substrate's own lines from each other varies by up to about 0.4 eV (0.7 in SrTiO₃). No shift of a surface species from a free molecule was checked against measurements, and such a one also has the error of the face's vacuum level. The lines are for this coverage, and include the field of the species in the other cells. In three PBEsol tests outside metals, a quarter of the coverage moved a line by 0.14 to 0.37 eV, or 14 to 27% of the species' change to the vacuum level. A line also depends on its structure: bonds 0.02 Å shorter moved one molecule's Hf 4f by 0.22 eV.", "substrate": {"about": "Its own lines are of a hole on one atom near the clean slab's middle, which is only 5 Å under its outermost atoms, moved by their initial-state shifts to the mean of that element's atoms there.", "binding_energy_eV": {"Ti 2p3/2": {"r²SCAN": 463.5, "HSE06": 463.84, "PBEsol": 463.03}, "O 1s": {"r²SCAN": 535.65, "HSE06": 535.76, "PBEsol": 535.69}}, "standard_deviation_of_those_atoms'_levels_in_r²SCAN_eV": {"Ti": 0.06, "O": 0.12}, "electronic_permittivity_in_the_slab's_middle_in_r²SCAN": 5.7, "change_of_the_vacuum_level_from_the_clean_face's_in_r²SCAN_eV": 0.28}, "lines": [{"line": "Al 2p3/2", "atom": "Al1", "which_is": "Al in AlMe3, bonded to 3 C, and to O of the surface", "atoms_like_it_with_itself": 1, "bond_lengths_ang": {"C": [1.98, 1.99, 1.99], "surface O": [1.93]}, "height_over_the_clean_face's_outermost_heavy_atom_ang": 1.8, "binding_energy_eV": {"r²SCAN": 77.38, "HSE06": 77.32, "PBEsol": 77.31}, "shifts": [{"from": "free AlMe3's Al bonded to 3 C", "eV": {"r²SCAN": -1.96, "HSE06": -1.98, "PBEsol": -2.01}, "initial-state_part_in_r²SCAN_eV": -0.62, "final-state_part_in_r²SCAN_eV": -1.34}], "in_r²SCAN": {"bader_charge_without_and_with_the_hole_e": [2.33, 2.44], "species'_gain_of_bader_electrons_with_the_hole": 0.15, "correction_for_the_hole's_images_already_included_eV": 2.91}}, {"line": "C 1s", "atom": "C2", "which_is": "C in AlMe3, bonded to 3 H and Al", "atoms_like_it_with_itself": 3, "bond_lengths_ang": {"H": [1.09, 1.1, 1.1], "Al": [1.99]}, "height_over_the_clean_face's_outermost_heavy_atom_ang": 1.9, "binding_energy_eV": {"r²SCAN": 288.05, "HSE06": 288.09, "PBEsol": 288.14}, "shifts": [{"from": "free AlMe3's C bonded to 3 H and Al", "eV": {"r²SCAN": -1.41, "HSE06": -1.39, "PBEsol": -1.4}, "initial-state_part_in_r²SCAN_eV": -0.22, "final-state_part_in_r²SCAN_eV": -1.19}], "in_r²SCAN": {"bader_charge_without_and_with_the_hole_e": [-0.62, -1.35], "species'_gain_of_bader_electrons_with_the_hole": 0.08, "range_of_the_like_atoms'_initial-state_shifts_from_this_one_eV": [-0.01, 0.07], "correction_for_the_hole's_images_already_included_eV": 2.91}}, {"line": "O 1s", "atom": "O3", "which_is": "surface O bonded to H and Ti, and to Al of the species", "atoms_like_it_with_itself": 1, "bond_lengths_ang": {"H": [1.02], "Ti": [1.85], "species Al": [1.93]}, "hydrogen_bonds": ["donated to O, 1.49 Å from the H"], "height_over_the_clean_face's_outermost_heavy_atom_ang": 0.0, "binding_energy_eV": {"r²SCAN": 536.85, "HSE06": 536.87, "PBEsol": 536.82}, "shifts": [{"from": "the substrate's own line", "eV": {"r²SCAN": 1.2, "HSE06": 1.11, "PBEsol": 1.13}, "initial-state_part_in_r²SCAN_eV": 0.08, "final-state_part_in_r²SCAN_eV": 1.12}], "in_r²SCAN": {"bader_charge_without_and_with_the_hole_e": [-1.37, -0.85], "correction_for_the_hole's_images_already_included_eV": 2.58}}], "agreement_of_the_functionals": {"shifts_whose_sign_they_agree_on": 3, "shifts_whose_sign_they_disagree_on": 0, "their_mean_span": "0.05 eV, or 3% of the shifts' mean size"}, "clean_face's_top_atoms'_binding_energies_in_r²SCAN_eV": ["O bonded to H and Ti, 0.1 Å deep: 536.17", "O bonded to H and Ti, 0.1 Å deep: 536.97", "O bonded to 2 Ti, 0.9 Å deep: 535.73", "O bonded to 3 Ti, 1.9 Å deep: 535.79", "O bonded to 3 Ti, 3.5 Å deep: 535.63"], "structure": {"about": "In Å, with z along the outward normal. The atoms with lines are numbered, and the rest of the species and the slab's nearest atoms follow.", "cell_ang": [[11.325, 0.0, 0.0], [0.0, 11.325, 0.0], [0.0, 0.0, 25.0]], "atoms": ["Al1 0.00 0.00 0.00", "C2 -1.45 -1.36 0.06", "O3 0.22 0.45 -1.86", "C -0.52 1.76 0.77", "H -0.82 1.63 1.81", "H -1.40 2.21 0.28", "H 0.29 2.50 0.78", "C 1.83 -0.63 0.43", "H 2.51 0.23 0.53", "H 2.21 -1.32 -0.33", "H 1.91 -1.17 1.38", "H -1.15 -2.17 0.73", "H -2.40 -0.99 0.49", "H -1.68 -1.85 -0.89", "H 0.27 1.47 -1.94", "Ti 0.25 -0.60 -3.38", "H 3.51 0.07 -1.03", "H -2.94 0.03 -1.07", "H -0.20 3.15 -1.10", "O 0.25 2.95 -1.94", "O -3.53 -2.27 -2.76", "O 0.27 -2.26 -2.76", "O 3.98 0.41 -1.81", "O -1.64 -0.39 -3.82", "O 2.14 -0.36 -3.81", "O -3.43 0.41 -1.81", "H -3.49 1.99 -1.81", "O 4.01 -2.27 -2.75", "O -3.49 2.97 -1.96", "H 4.03 1.99 -1.81", "Ti -3.53 -0.61 -3.34", "O 0.25 -0.23 -5.34", "Ti 4.03 -0.61 -3.33"]}, "run_times": ["the ground state of a slab in VASP, in PBEsol and then r²SCAN, with its answer to a field (139 atoms): 1,457 s on 16 vCPUs (Intel Xeon).", "the ground state of a slab in VASP, in PBEsol and then r²SCAN and then HSE06 (139 atoms): 2,506 s on 16 vCPUs (AMD EPYC).", "a core hole of a slab in VASP, in PBEsol and then r²SCAN, 3 runs (139 atoms): 712 to 1,114 s each on 16 vCPUs (AMD EPYC).", "a core hole of a slab in VASP, in PBEsol and then r²SCAN and then HSE06, 3 runs (139 atoms): 2,258 to 4,802 s each on 16 vCPUs (AMD EPYC)."]}